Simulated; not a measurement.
{"formula": "Ti3TaN4", "space_group": "Pm-3m", "property": "dilute substitutional solute", "of": {"solute": "Sb"}, "method": {"name": "r²SCAN supercell, relaxed in a fixed cell and corrected for its strain", "program": "dft", "known_error": "In pure non-magnetic metals, plain r²SCAN missed 22 measured heats of solution by 0.13 eV on average and up to 0.5, 32 changes of volume by 0.6 Å³ and up to 3.8, with transition metals' the worst, and 18 bindings with a vacancy by 0.07 eV and up to 0.2, and all three heats at saturation were 0.3 to 0.7 eV too high; no compound was checked."}, "notes": ["One atom of Sb took the place of one of Ta or Ti or N in a supercell of 72 atoms that repeats every 9.6 Å, and the atoms were relaxed in the fixed cell. Each of four unlike sites was calculated.", "No site between the atoms was calculated. Each relaxation kept its starting symmetry, so a lower form with less would have been missed. Zero-point motion and the entropy of vibrations are left out.", "An element's sites are numbered in the order in which the structure lists them.", "The values leave out spin–orbit coupling."], "structure": {"cell": {"a": 4.28}, "sites": [["Ti", "3c", 0, 0.5, 0.5], ["Ta", "1a", 0, 0, 0], ["N", "1b", 0.5, 0.5, 0.5], ["N", "3d", 0.5, 0, 0]], "relaxed_in": "r²SCAN", "starting_structure": "an ordered model of a disordered alloy, made by putting other elements into a structure from the Materials Project or the Crystallography Open Database and relaxing it with the learned potential PET-OMat"}, "values": {"replaces": "Ta", "heat_of_solution_from_its_element_eV": 5.28, "chemical_potential_of_the_replaced_atom_for_that_heat_from_its_element_eV": -1.56, "heat_of_solution_at_saturation_eV": 5.28, "change_of_volume_Å3_per_solute_atom": 5.1}, "ground_state": {"method": "r²SCAN", "program": "dft", "energy_above_hull_meV_per_atom": 64, "magnetic_order": "none"}, "notes_on_the_results": {"notes": ["Its heat of solution on Ta is 5.28 eV, counted from rhombohedral Sb (space group R-3m). That is for the growth of the host that favours the solute most, with a chemical potential, counted from the element at 0 K, of −1.56 eV for Ta, in equilibrium with solid TiN from the Materials Project and solid TiTa₉N₁₂ from our own calculations. It would be 5.63 eV on Ti, 7.21 eV on N1 and 8.69 eV on N2, in the growth that favours each. So those differences aren't site preferences. In a growth in which the host is poorest in Ta, the Sb prefers the site of Ta to that of Ti by 0.35 eV. In a growth in which the host is poorest in Ti, the Sb prefers the site of Ta to that of Ti by 0.35 eV. In a growth in which the host is poorest in N, the Sb prefers the site of Ta to that of Ti by 0.35 eV. None of the compounds of Sb that were calculated would form first in that growth, so the heat at saturation is the same. The higher that is, the less dissolves. The host lies 64 meV per atom above its competing phases, which set the chemical potentials. Its own atoms' are on average that much higher, and one element's may be several times that, which would shift the heats.", "Relaxing moves the nearest atoms: 6 N by 0.01 Å inwards on average. By the cell's stress and the host's bulk modulus, each atom of Sb would swell the crystal by 5.1 Å³, or 52% of a mean atom's volume. For the fixed cell's strain, 0.02 eV has been taken off its energy there. No moment was put on the solute."]}, "run_times": {"this_property": ["Choice of a supercell: 3 s on 16 vCPUs (AMD EPYC).", "r²SCAN single point, 11 runs: from 21 s (8 atoms, 1,944 k-points) to 3.4 min (72 atoms, 6×6×6 k-mesh) on 16 vCPUs (AMD EPYC), summing to 13 min.", "r²SCAN relaxation in a fixed cell, 8 runs (72 atoms, 3×3×3 k-mesh): from 20 s (5 steps) to 65 s (8 steps) on 16 vCPUs (AMD EPYC), summing to 5.3 min.", "Together these used 4.8 vCPU-hours.", "Its runs, timed or not, include those on the perfect crystal, but not any shared ones behind its elements' energies and its competing phases."]}}